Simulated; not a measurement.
{"formula": "Ag2Sc2NpS6", "space_group": "C2/m", "property": "Mössbauer parameters", "of": {"nucleus": "237Np"}, "method": {"name": "r²SCAN", "program": "dft", "known_error": "In our tests its isomer shifts missed 6 measured ones by 6 mm/s on average, of a range of 92."}, "notes": ["The parameters are for atoms at rest. They are calculated with harder PAW data than usual. Velocities are for the γ ray of 59.54 keV. The coupling is eQVzz, for the ground level's tabulated quadrupole moment Q of +3886 mb (Stone, IAEA, INDC(NDS)-0833, 2021).", "The isomer shift is against NpAl₂, from the density at the nucleus by a straight line that is fitted to the measured shifts of 6 sites. So few sites, of which only one is in a metal, make the known error itself unsure. The one of Np(VI) was missed by 16 mm/s when it was left out of the fit. We haven't compared this nucleus's calculated couplings with measured ones.", "Spin–orbit coupling is left out, which can move the gradients at and beside Np. In our tests it moved some heavy elements' by next to nothing, and Bi's in Bi₂Se₃ by over half.", "The gradients are those of the magnetic state, whose order, uneven filling of the orbitals or slight distortion can give a site a gradient or an asymmetry that the structure's symmetry forbids.", "The remaining notes are on the crystal's structure and ground state.", "A partly filled 5f shell has several states in r²SCAN, and a calculation can end in one that is up to 0.1 eV per atom above the lowest, with another gap and another ranking of the magnetic orders.", "The ground state's moments on neptunium are the spins alone, without the orbital moments that spin–orbit coupling brings. The real moments on neptunium, and their order, may be quite different, or they may vanish.", "r²SCAN puts the filled 5f levels of neptunium too high and the empty ones too low, so the real gap may be much wider than r²SCAN's.", "r²SCAN can choose the wrong magnetic order, or give one to a crystal that really has none."], "structure": {"cell": {"a": 6.622, "b": 11.575, "c": 6.473, "beta": 100.54}, "sites": [["Ag", "4g", 0, 0.1288, 0], ["Sc", "4h", 0, 0.3346, 0.5], ["Np", "2c", 0, 0, 0.5], ["S", "4i", 0.3026, 0, 0.2756], ["S", "8j", 0.2102, 0.174, 0.722]], "relaxed_in": "r²SCAN", "starting_structure": "a calculated one from the Alexandria database"}, "values": {"sites": {"Np": {"isomer_shift_mm_per_s": -2, "quadrupole_coupling_mm_per_s": null}}}, "ground_state": {"method": "r²SCAN", "program": "dft", "energy_above_hull_meV_per_atom": 21, "magnetic_order": "antiferromagnetic"}, "notes_on_the_results": {"notes": ["At Np the calculation gives a quadrupole coupling eQVzz of +41.84 mm/s, from Vzz = +21.4 at 66° to its shortest bond (to S) and η = 0.19, with Vzz in 10²¹ V/m².", "No quadrupole coupling is given as a value, since the f shell may be partly filled, and this calculation can't be relied on for which of its orbitals are filled.", "No hyperfine field is given, since at Np it usually comes mostly from the 5f electrons' orbital moment, which needs spin–orbit coupling."]}, "run_times": {"this_property": ["r²SCAN single point with electric field gradients (22 atoms, 96 k-points, spin-polarised, 800 eV cutoff): 4.8 min on 16 vCPUs (Intel Xeon)."]}}